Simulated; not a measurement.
{"formula": "Cs5P5Se12", "space_group": "P-4", "property": "Bader charges", "method": {"name": "r²SCAN+rVV10, with Bader's analysis of the density", "program": "our DFT code", "known_error": "In our tests on over 100 crystals, our DFT code's and VASP's mean charges of an element differed by 0.01 e in the median, and by about 0.3 e at most, in perchlorates, where our DFT code's match a calculation with all the electrons."}, "notes": ["Sites are numbered by element in the order of the structure's list, and are given only where an element's atoms differ by 0.05 e or more.", "A Bader charge is not an oxidation state: in a salt it's usually smaller, and in an alloy it also counts how the atoms share the space.", "Our own script averages the atoms' charges, and gives any maximum of the density on a bond between two like atoms of a non-metal or metalloid to those atoms.", "The remaining notes are on the crystal's structure and ground state.", "The gap in r²SCAN+rVV10 is typically 20 to 30% too narrow, by our tests."], "values": {"mean_charges_e": {"Cs": 0.81, "P": 0.45, "Se": -0.52}, "charges_of_unlike_sites_e": {"Se1": -0.45, "Se2": -0.39, "Se3": -0.61, "Se4": -0.6, "Se5": -0.55, "Se6": -0.54}, "mean_basin_volumes_Å3": {"Cs": 38.3, "P": 15.1, "Se": 36.6}}, "structure": {"cell": {"a": 13.877, "c": 7.524}, "sites": [["Cs", "2e", 0, 0, 0.2478], ["Cs", "4h", 0.0334, 0.3239, 0.2541], ["Cs", "4h", 0.3141, 0.3455, 0.7299], ["P", "2g", 0, 0.5, 0.7555], ["P", "4h", 0.1132, 0.7444, 0.7469], ["P", "4h", 0.2016, 0.6066, 0.7328], ["Se", "4h", 0.0352, 0.314, 0.7487], ["Se", "4h", 0.1301, 0.5209, 0.9577], ["Se", "4h", 0.1487, 0.8231, 0.5071], ["Se", "4h", 0.151, 0.816, 0.9925], ["Se", "4h", 0.1629, 0.5335, 0.4888], ["Se", "4h", 0.3508, 0.6292, 0.782]], "relaxed_in": "r²SCAN+rVV10", "starting_structure": "a measured one from the Crystallography Open Database"}, "ground_state": {"method": "r²SCAN+rVV10", "program": "our DFT code", "energy_above_hull_meV_per_atom": 0, "magnetic_order": "none"}, "notes_on_the_results": {"notes": ["The basins leave out 2% of the cell, where the density is under 0.001 electrons per bohr³."]}, "run_times": {"this_property": ["Our DFT code, r²SCAN+rVV10 single point with Bader charges (44 atoms, 45 k-points): 90 s on 16 vCPUs (Intel Xeon)."]}}